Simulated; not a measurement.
{"formula": "ScTiIr", "space_group": "P-62m", "property": "relaxed structure and formation energy", "method": {"name": "r²SCAN", "program": "dft", "known_error": "On alloys and other crystals with few anions or none in our tests, it missed measured formation enthalpies by 0.05 eV per atom and volumes by 1.5% on average. Its competing phases and elements may have used any of our builds. Put on one zero, their energies agreed within 0.13 meV per atom in nine of ten, but about one magnetic run in fifty ended in another state."}, "notes": ["A learned potential took the relaxation's first steps, and DFT finished it. No distortion of lower symmetry was looked for, except any that an order of spins or orbitals brings, so the crystal may be unstable against one.", "The values with spin–orbit coupling rest on a further run, with no atom moved. All the others leave it out.", "The hull is built from a list of measured and predicted phases of these elements, in the same method. Most of those were relaxed by a learned potential and then loosely by DFT, which in a few left the potential's cell as it was.", "In our tests the cohesive energies of 22 transition metals missed by 0.4 eV per atom on average, and a compound carries its elements' errors in proportion.", "The states at the Fermi level are averaged over about 0.1 eV.", "A label such as Ir1 counts that element's sites, in the structure's order.", "The formation energy is relative to hcp Sc (ferromagnetic in r²SCAN, unlike the real metal; the moments lower that metal by about 40 meV per Sc atom), ω-Ti (lower in r²SCAN than its usual form) and fcc Ir."], "caution": "Some of these results are doubtful; see the notes after them.", "structure": {"cell": {"a": 6.556, "c": 4.37}, "sites": [["Sc", "3f", 0.4233, 0, 0], ["Ti", "3g", 0.7483, 0, 0.5], ["Ir", "1a", 0, 0, 0], ["Ir", "2d", "1/3", "2/3", 0.5]], "relaxed_in": "r²SCAN", "before_relaxation": {"source": "a calculated one from the Alexandria database", "space_group": "P-62m", "cell": {"a": 6.583, "c": 4.377}, "sites": [["Sc", "3f", 0.423, 0, 0], ["Ti", "3g", 0.7493, 0, 0.5], ["Ir", "1a", 0, 0, 0], ["Ir", "2d", "1/3", "2/3", 0.5]]}}, "values": {"formation_energy_eV_per_atom": -0.806, "energy_above_hull_meV_per_atom": 49, "cohesive_energy_eV_per_atom": 6.08, "band_gap_eV": 0.0, "states_at_fermi_level_per_eV_per_atom": 1.23, "unenhanced_sommerfeld_coefficient_mJ_per_K2_per_mol_of_atoms": 2.9, "density_g_per_cm3": 8.73, "volume_Å3_per_atom": 18.08, "magnetic_order": "none", "formation_energy_with_spin_orbit_eV_per_atom": -0.813, "band_gap_with_spin_orbit_eV": 0.0, "states_at_fermi_level_with_spin_orbit_per_eV_per_atom": 1.07, "dimensions_of_bonding": 3, "is_polar": false, "nearest_neighbours_Å": {"Ti–Ir": 2.5, "Sc–Ir": 2.78}, "neighbours": {"Sc": "5 Ir (1 at 2.78 and 4 at 2.93 Å), 6 Ti (2 at 3.05 and 4 at 3.26 Å) and 4 Sc at 3.39 Å", "Ti": "4 Ir (2 at 2.50 and 2 at 2.74 Å), 2 Ti at 2.86 Å and 6 Sc (2 at 3.05 and 4 at 3.26 Å)", "Ir1": "6 Ti at 2.74 Å and 3 Sc at 2.78 Å", "Ir2": "3 Ti at 2.50 Å and 6 Sc at 2.93 Å"}, "shortest_distances_of_other_pairs_Å": {"Ir–Ir": 3.79}, "lowest_mixture_of_other_formulas": [{"formula": "Ti2Ir", "space_group": "I4/mmm", "share_of_atoms": 0.5, "formation_energy_eV_per_atom": -0.781, "structure_is_by_analogy": true}, {"formula": "Sc11Ir4", "space_group": "Fm-3m", "share_of_atoms": 0.357, "formation_energy_eV_per_atom": -0.746, "structure_is_from": "the Materials Project"}, {"formula": "ScIr", "space_group": "Pm-3m", "share_of_atoms": 0.143, "formation_energy_eV_per_atom": -1.122, "structure_is_from": "the Materials Project"}], "energy_above_that_mixture_meV_per_atom": 11}, "notes_on_the_results": {"notes": ["The crystal lies 49 meV per atom above another structure of this formula, one built by analogy with a form of ScIrGe, in space group Pnma. That structure has a formation energy of −0.855 eV per atom and 18.2 Å³ per atom, and is listed with 12 atoms in its primitive cell. On its own mesh of k-points, that structure's gap is zero in r²SCAN.", "No lower state came from starting with parallel or opposed spins.", "Spin–orbit coupling's change in the states at the Fermi level is so large that it may come from a sharp peak in the density of states, and is then unreliable."]}, "run_times": {"relaxation_and_ground_state": ["The learned potential PET-MAD, first guess at the structure, which DFT may not use (9 atoms): 14 s on 4 vCPUs (Intel Xeon).", "r²SCAN single point, 15 runs (9 atoms): from 10 s (360 k-points, light settings) to 55 s (324 k-points, spin-polarised, light settings) on 4 vCPUs, summing to 8.2 min.", "r²SCAN single point, 5 runs (spin-polarised, light settings): from 18 s to 60 s (both of those: 18 atoms, 180 k-points) on 16 vCPUs, summing to 3.1 min.", "r²SCAN relaxation (9 atoms, 324 k-points, 5 steps): 20 s on 4 vCPUs (AMD EPYC).", "r²SCAN single point with band energies (9 atoms, 324 k-points, bands at 130 k-points): 41 s on 4 vCPUs (Intel Xeon).", "r²SCAN single point with density of states (9 atoms, 175 k-points, 1,400-point k-mesh for the density of states): 27 s on 4 vCPUs (Intel Xeon).", "r²SCAN+SOC single point with density of states (9 atoms, 175 k-points, 1,400-point k-mesh for the density of states): 16 s on 16 vCPUs (AMD EPYC).", "Together these used 94 vCPU-minutes."]}}